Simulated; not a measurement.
{"formula": "Na3Cr2H9", "space_group": "P-3m1", "property": "magnetic ordering temperature, exchange couplings and magnons", "method": {"name": "r²SCAN linear response, with a classical Monte Carlo", "program": "The DFT code and UppASD 6.0.2"}, "notes": ["The spins are turned slightly, with all the electrons free to relax, and the energy is mapped on E = −Σ J e·e over pairs of unit vectors, so a positive J favours parallel spins.", "The magnons are from linear spin-wave theory without anisotropy.", "The Curie–Weiss temperature is much rougher than an ordering temperature, and can have the wrong sign where couplings compete.", "A coupling's neighbours are the number of such pairs that an atom of its first site has, on average.", "With the same couplings, quantum spins S would have mean-field and Curie–Weiss temperatures (S + 1)/S times as large as these classical ones.", "The remaining notes are on the crystal's structure and ground state.", "r²SCAN can choose the wrong magnetic order, or give one to a crystal that really has none."], "caution": "The crystal's structure or ground state is in some doubt; see the notes after the results.", "values": {"neel_temperature_K": 166, "mean_field_temperature_K": 338, "curie_weiss_temperature_K": -347, "model_keeps_the_order": true, "magnon_bandwidth_meV": 59, "fastest_magnon_speed_km_per_s": 19, "slowest_magnon_speed_km_per_s": 8.2, "mean_spins_with_what_they_induce_μB": {"Cr": 2.95}, "chief_couplings": [{"pair": "Cr–Cr", "distance_Å": 3.52, "neighbours": 3, "spins": "opposed", "J_meV": -28.8}, {"pair": "Cr–Cr", "distance_Å": 5.14, "neighbours": 6, "spins": "parallel", "J_meV": -0.16}, {"pair": "Cr–Cr", "distance_Å": 5.4, "neighbours": 3, "spins": "opposed", "J_meV": -0.7}]}, "structure": {"cell": {"a": 5.138, "c": 6.403}, "sites": [["Na", "1a", 0, 0, 0], ["Na", "2d", "1/3", "2/3", 0.3679], ["Cr", "2d", "1/3", "2/3", 0.8522], ["H", "3e", 0.5, 0, 0], ["H", "6i", 0.1843, 0.8157, 0.6952]], "relaxed_in": "r²SCAN", "starting_structure": "a calculated one from the Alexandria database"}, "ground_state": {"method": "r²SCAN", "program": "dft", "energy_above_hull_meV_per_atom": 3, "magnetic_order": "antiferromagnetic"}, "notes_on_the_results": {"notes": ["In this calculation it is an insulator.", "All of one atom's couplings add up to: Cr +87.5 meV. In such a sum each counts as positive where it favours this order. The model fades them out between 7 and 14 Å, and each sum is of the faded ones, though the chief couplings are given whole. In the model, parallel spins lie 89 meV per spin above this order, with the structure held.", "In the model this order is stable against every small turn, so no spiral, canting or other order lies lower.", "The response is on a k-mesh of 144 points, with a smearing of 0.05 eV.", "For Cr, Mn, Fe and Ni, r²SCAN's couplings are usually too strong (judging by Alaei et al., arXiv:2504.15764). Classical spins order too low, which partly hides that in the temperature.", "The remaining notes are on the crystal's structure and ground state.", "Without a U, the gap in r²SCAN of a compound with moments on an open d shell can be several times too narrow."]}, "run_times": {"this_property": ["r²SCAN single point (14 atoms, 135 k-points, spin-polarised, light settings): 14 s on 4 vCPUs (Intel Xeon).", "r²SCAN single point with exchange couplings (14 atoms, 144 k-points, spin-polarised): 3.3 min on 4 vCPUs (Intel Xeon).", "UppASD, classical Heisenberg Monte Carlo temperature scan with the model's ground state and spin waves (2 spins and 166 couplings per cell, supercells of some thousands of spins): 2.2 min on 2 vCPUs (AMD EPYC).", "Together these used 19 vCPU-minutes."]}}